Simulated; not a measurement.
{"fragment": "HF", "formula": "HF", "face": "hexagonal MoSi₂(10-11)", "about": "Part of a network of reactions for the thermal atomic layer deposition of MoSi2 on itself. The slab was cut from the crystal at rev-vdW-DF2's lattice (a = 4.612, c = 6.600 Å), and is 6.8 Å thick, with its lowest 45% of atoms held and Si outermost. In rev-vdW-DF2 it had the lowest surface energy, by only 0.7%, of 24 endings of 6 low-index faces that aren't polar, each in its smallest cell, at chemical potentials midway between those of the film's equilibria with its two neighbouring solids. In rev-vdW-DF2's tests of this slab with Cl, CO and an adatom, a finer k-mesh than the energies' moved an energy of adsorption by up to 0.02 eV (1.5%), a wider cell (where the site was the same) by 0.02 eV (1.3%), and more held layers by 0.03 eV (2.0%), where the percentages are of those energies' mean size. The solid MoSi2 of a cycle's reactions is the usual form, against which this one's static energy is +0.028 eV an atom in rev-vdW-DF2. The film is taken to be this form of the crystal, though it may grow in another, or be amorphous.", "method": "Plane-wave PAW DFT. rev-vdW-DF2 made the structures and vibrations, from starts that learned potentials proposed, and r²SCAN+rVV10, optB88-vdW and RPBE are single points on those structures. optB88-vdW is close kin to rev-vdW-DF2, so their agreement shows little, and RPBE has no dispersion, so it binds large fragments too weakly. A star marks what is adsorbed. Each fragment is alone in its cell on a clean face, where a film that grows is crowded and rough. Energies are electronic, with no zero-point energy unless they say so. The slab is Mo18Si42, with its lowest 27 atoms held, in a cell of 1.07 nm² by 22.5 Å, with a dipole correction. Its k-mesh is 2×2 shifted for structures and 3×3 for energies, which are extrapolated from a Gaussian smearing of 0.2 eV. Each energy had a search for lower electronic states. rev-vdW-DF2's also tested for a magnet, and the other methods have spin only where it found one. Free molecules and solids were relaxed in rev-vdW-DF2 too, in cells and meshes of their own, and each method has one cutoff for them and the slab. Atoms count as bonded within 1.22 times the sum of their covalent radii plus 0.1 Å, and hollows of different stacking aren't told apart. Wavenumbers are with the slab held still, so by the reduced mass the stretch of a bond to one of its atoms is too low, by up to about half where that atom is much the lighter.", "search": "The learned potential PET-MAD relaxed 32 starts, which were made by docking it at random sites. It then tried 16 changes to the lowest. Another learned potential relaxed 48 more starts. DFT relaxed 5 of the proposed structures.", "known_errors": ["Against 9 binding energies of H, O and small molecules on Ru, Rh and Ir, derived from measurements, the mean absolute error was 0.33 eV (29% of the mean size) in rev-vdW-DF2, 0.49 (43%) in r²SCAN+rVV10, 0.33 (29%) in optB88-vdW and 0.29 (25%) in RPBE. In rev-vdW-DF2, all of them were too strong. RPBE's error is mostly that of NH₃ and two alkanes, which it binds too weakly or not at all. In rev-vdW-DF2, 7 differences between them of over 0.2 eV (0.61 on average) were 25% off, and 100% had the right sign. So rev-vdW-DF2 missed our pass mark (0.2 eV and 25%, with differences under 50% off and 85% right in sign). Trends between faces are barely tested. No measured case had a halogen, a precursor or a large ligand, or was on Mo or a compound.", "A random 75 early fragments were searched again, about three times as hard and from another seed. In rev-vdW-DF2 that found a state over 0.1 eV lower (3% of a mean formation energy) in 6 of them, by at most 0.8 eV. The larger ones among them had had about 50 to 65 starts on PET-MAD, where later ones have 112."], "first_starts_that_became_something_else_on_PET-MAD": {"F* + H*": 1}, "adsorption_energy_eV": {"reaction": "HF(g) → HF*", "rev-vdW-DF2": -0.24, "r²SCAN+rVV10": -0.26, "optB88-vdW": -0.26, "RPBE": -0.07, "range": "0.19 eV, 92% of their mean size (0.02 eV without RPBE)", "signs": "agree"}, "desorption": {"about": "Whole, by detailed balance with an ideal gas, assuming that every collision sticks with no barrier, on 15 sites a nm². It may react sooner. The adsorbate's atoms vibrate harmonically on a rigid slab, with imaginary modes and those under 50 cm⁻¹ raised to that, which understates the entropy of what is loosely bound.", "°C": [200, 300, 400], "rev-vdW-DF2_zero_point_change_on_adsorbing_eV": 0.03, "free_energy_of_adsorption_at_10_Pa_eV": {"rev-vdW-DF2": [0.69, 0.87, 1.06], "r²SCAN+rVV10": [0.67, 0.85, 1.03], "optB88-vdW": [0.67, 0.85, 1.03], "RPBE": [0.85, 1.04, 1.22]}, "log10_rate_constant_per_s": {"rev-vdW-DF2": [11.6, 11.9, 12.1], "r²SCAN+rVV10": [11.3, 11.7, 11.9], "optB88-vdW": [11.3, 11.7, 11.9], "RPBE": [13.3, 13.3, 13.3], "range": [2.0, 1.6, 1.4], "range_without_RPBE": [0.3, 0.2, 0.2]}}, "in_rev-vdW-DF2": {"bonded": "no bond to the slab", "bonds_to_the_slab_Å": "none, and the nearest contact is 2.62 Å", "own_bonds_Å": {"F1–H2": 0.95}, "bader_charge_e": -0.08, "bader_charges_e": {"F1": -0.73, "H2": 0.65}, "work_function_eV": {"clean": 5.07, "with_it": 5.49}, "largest_move_of_a_slab_atom_Å": 0.02, "wavenumbers_cm-1": "24 48 85 316 367 3563", "structure_Å": "F1 0.00 0.00 2.20; H2 -0.57 0.27 1.49"}, "run_times": ["a search for a fragment's poses with the learned potential PET-MAD (62 atoms): 146 s on 16 vCPUs (Intel Xeon).", "relaxations with a learned potential, and not DFT (62 atoms): 10 s on one shared H100.", "rev-vdW-DF2 relaxation of a slab, 6 runs (60 to 62 atoms): 35 to 402 s each on 16 vCPUs (AMD EPYC, Intel Xeon).", "rev-vdW-DF2 single point on a slab, with a search for lower electronic states, 3 runs (60 to 62 atoms): 17 to 202 s each on 16 vCPUs (AMD EPYC).", "r²SCAN+rVV10 single point on a slab, with a search for lower electronic states, 2 runs (60 to 62 atoms): 61 to 100 s each on 16 vCPUs (AMD EPYC, Intel Xeon).", "optB88-vdW single point on a slab, with a search for lower electronic states, 2 runs (60 to 62 atoms): 37 to 101 s each on 16 vCPUs (AMD EPYC, Intel Xeon).", "RPBE single point on a slab, with a search for lower electronic states, 2 runs (60 to 62 atoms): 31 to 34 s each on 16 vCPUs (Intel Xeon).", "rev-vdW-DF2 force constants of an adsorbate by finite differences in the DFT code (62 atoms): 63 s on 16 vCPUs (AMD EPYC)."]}